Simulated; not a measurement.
{"formula": "Co2NiSi", "space_group": "I-4m2", "property": "relaxed structure and formation energy", "method": {"name": "r²SCAN", "program": "dft", "known_error": "On magnetic metals in our tests, it missed measured formation enthalpies by 0.08 eV per atom and volumes by 2% on average. Its competing phases and elements may have used any of our builds. Put on one zero, their energies agreed within 0.13 meV per atom in nine of ten, but about one magnetic run in fifty ended in another state."}, "notes": ["A learned potential took the relaxation's first steps, and DFT finished it. No distortion of lower symmetry was looked for, except any that an order of spins or orbitals brings, so the crystal may be unstable against one.", "The hull is built from a list of measured and predicted phases of these elements, in the same method. Most of those were relaxed by a learned potential and then loosely by DFT, which in a few left the potential's cell as it was.", "In our tests the cohesive energies of 22 transition metals missed by 0.4 eV per atom on average, and a compound carries its elements' errors in proportion.", "The states at the Fermi level are averaged over about 0.1 eV.", "A label such as Co1 counts that element's sites, in the structure's order.", "The formation energy is relative to ferromagnetic fcc Co (lower in r²SCAN than its usual form), ferromagnetic fcc Ni and diamond Si.", "r²SCAN puts the magnetic metals Cr, Fe and Co too low in energy beside many of their compounds, so one that has been made can seem unstable, most of all where that element is among its competing phases. In our tests, the formation energies of CoSb, Co₂P, Zr₂Co, HfCo₂, FeGe, FeSi and Cr₃Si lay about 0.1 to 0.2 eV per atom above measured ones, but those of Pt's alloys with Cr or Fe (CrPt₃, FePt, FePt₃ and Fe₃Pt) lay about as far below.", "r²SCAN can give a metal moments that are too large, or that the real one lacks, and can choose the wrong order."], "structure": {"cell": {"a": 3.561, "c": 6.63}, "sites": [["Co", "2a", 0, 0, 0], ["Co", "2c", 0, 0.5, 0.25], ["Ni", "2b", 0, 0, 0.5], ["Si", "2d", 0, 0.5, 0.75]], "relaxed_in": "r²SCAN", "before_relaxation": {"source": "a calculated one from the Alexandria database", "space_group": "I-4m2", "cell": {"a": 3.56, "c": 6.789}, "sites": [["Co", "2a", 0, 0, 0], ["Co", "2c", 0, 0.5, 0.25], ["Ni", "2b", 0, 0, 0.5], ["Si", "2d", 0, 0.5, 0.75]]}}, "values": {"formation_energy_eV_per_atom": -0.243, "energy_above_hull_meV_per_atom": 75, "cohesive_energy_eV_per_atom": 4.94, "band_gap_eV": 0.0, "states_at_fermi_level_per_eV_per_atom": 0.73, "unenhanced_sommerfeld_coefficient_mJ_per_K2_per_mol_of_atoms": 1.72, "density_g_per_cm3": 8.09, "volume_Å3_per_atom": 10.51, "magnetic_order": "ferromagnetic", "kind_of_order_is_decided_in_this_method": true, "net_moment_μB_per_formula_unit": 2.7, "dimensions_of_bonding": 3, "is_polar": false, "nearest_neighbours_Å": {"Co–Co": 2.43, "Co–Ni": 2.43, "Co–Si": 2.43}, "neighbours": {"Co1": "4 Co at 2.43 Å, 4 Si at 2.43 Å and 4 Ni at 2.52 Å [cuboctahedron]", "Co2": "4 Co at 2.43 Å, 4 Ni at 2.43 Å and 4 Si at 2.52 Å [cuboctahedron]", "Ni": "8 Co (4 at 2.43 and 4 at 2.52 Å) and 4 Si at 2.43 Å [cuboctahedron]", "Si": "8 Co (4 at 2.43 and 4 at 2.52 Å) and 4 Ni at 2.43 Å [cuboctahedron]"}, "shortest_distances_of_other_pairs_Å": {"Ni–Ni": 3.56, "Si–Si": 3.56}, "lowest_mixture_of_other_formulas": [{"formula": "Co3Si", "space_group": "Fm-3m", "share_of_atoms": 0.5, "formation_energy_eV_per_atom": -0.24, "structure_is_by_analogy": true}, {"formula": "Ni2Si", "space_group": "Pnma", "share_of_atoms": 0.375, "formation_energy_eV_per_atom": -0.529, "structure_is_from": "the Materials Project"}, {"formula": "Co", "share_of_atoms": 0.125}], "energy_above_that_mixture_meV_per_atom": 75}, "notes_on_the_results": {"notes": ["Another structure of this formula, one built by analogy in space group Fm-3m, lies 3 meV per atom below the crystal, which counts as a tie, and has nearly the same volume."]}, "run_times": {"relaxation_and_ground_state": ["The learned potential PET-OMat, first guess at the structure, which DFT may not use (4 atoms): 8 s on 4 vCPUs (Intel Xeon).", "r²SCAN single point, 7 runs: from 8 s (4 atoms, 800 k-points, light settings) to 72 s (8 atoms, 432 k-points, spin-polarised, light settings) on 4 vCPUs (Intel Xeon), summing to 2.7 min.", "r²SCAN single point, 8 runs (spin-polarised): from 8 s (8 atoms, 500 k-points, light settings) to 25 s (16 atoms, 200 k-points, light settings) on 16 vCPUs, summing to 2.0 min.", "r²SCAN relaxation (4 atoms, 864 k-points, spin-polarised, 6 steps): 45 s on 4 vCPUs (Intel Xeon).", "r²SCAN relaxation, 4 runs (spin-polarised): from 18 s (8 atoms, 432 k-points, 7 steps) to 50 s (16 atoms, 224 k-points, 6 steps) on 16 vCPUs, summing to 1.9 min.", "r²SCAN single point (4 atoms, 800 k-points, spin-polarised, light settings): 55 s on 4 vCPUs (Intel Xeon).", "r²SCAN single point with band energies (4 atoms, 5,488 k-points, bands at 399 k-points, spin-polarised): 15 s on 16 vCPUs (AMD EPYC).", "Together these used 85 vCPU-minutes."]}}